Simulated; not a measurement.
{"formula": "KCu4AsS4", "space_group": "P2_1", "property": "relaxed structure and ground state", "method": {"name": "r²SCAN+rVV10", "program": "dft", "in_general": "The crystal is relaxed with density functional theory in a plane-wave PAW code, using r²SCAN+rVV10, with spin. That is r²SCAN, a meta-GGA functional, with the nonlocal rVV10 term for dispersion forces. DFT starts from a learned potential's guess (PET-MAD or PET-OMat) where that lies near the starting structure, and from the starting structure too where the guess goes far. A few collinear magnetic orders are tried wherever a moment survives, and the relaxation keeps the starting symmetry unless such an order lowers it. All this is at 0 K, for perfectly ordered crystals, without zero-point energy, spin–orbit coupling or a Hubbard U."}, "values": {"volume_Å3_per_atom": 18.92, "density_g_per_cm3": 4.36, "formation_energy_eV_per_atom": -0.465, "cohesive_energy_eV_per_atom": 3.75, "band_gap_eV": 1.36, "least_direct_gap_eV": 1.39, "magnetic_order": "none"}, "structure": {"cell": {"a": 6.449, "b": 6.333, "c": 9.495, "beta": 102.55}, "sites": [["K", "2a", 0.178, 0, 0.1371], ["Cu", "2a", 0.1347, 0.4901, 0.3887], ["Cu", "2a", 0.2072, 0.1404, 0.5463], ["Cu", "2a", 0.4254, 0.115, 0.8743], ["Cu", "2a", 0.4782, 0.8482, 0.5181], ["As", "2a", 0.3014, 0.6385, 0.7471], ["S", "2a", 0.0361, 0.439, 0.6027], ["S", "2a", 0.1122, 0.9058, 0.8096], ["S", "2a", 0.3401, 0.4368, 0.9499], ["S", "2a", 0.4387, 0.6216, 0.3396]], "relaxed_in": "r²SCAN+rVV10", "starting_structure": "a measured one from the Crystallography Open Database", "before_relaxation": {"space_group": "P2_1", "cell": {"a": 6.616, "b": 6.387, "c": 9.557, "beta": 103.38}, "sites": [["K", "2a", 0.1787, 0, 0.1367], ["Cu", "2a", 0.1379, 0.4965, 0.3891], ["Cu", "2a", 0.2065, 0.1414, 0.5634], ["Cu", "2a", 0.426, 0.1211, 0.8755], ["Cu", "2a", 0.4773, 0.8515, 0.5144], ["As", "2a", 0.2947, 0.6365, 0.7478], ["S", "2a", 0.035, 0.4436, 0.6034], ["S", "2a", 0.1169, 0.9042, 0.8069], ["S", "2a", 0.3341, 0.4398, 0.9491], ["S", "2a", 0.4385, 0.6191, 0.3415]]}}, "measured": ["Measured at an unlisted temperature: a = 6.616 Å, b = 6.387 Å, c = 9.557 Å and β = 103.38° (Yao et al., Journal of Solid State Chemistry, 2012; COD 1562758). The relaxed volume is 3.6% smaller. In the measured cell, the relaxed fractional coordinates put every atom within 0.17 Å of its measured place."], "notes_on_the_results": {"notes": ["Relaxed KCu₄AsS₄: space group P2_1, 20 atoms in the primitive cell, 18.92 Å³ per atom, 4.36 g/cm³", "Neighbours: K has 7 S at 3.10 to 3.57 Å, 2 Cu at 3.32 and 3.55 Å and 1 As at 3.41 Å [1 more As at 3.61 Å]. Cu1 has 4 S (3 at 2.25 to 2.28 and 1 at 3.06 Å) and 3 Cu (1 at 2.60, 1 at 2.62 and 1 at 2.66 Å) [CuS₄, with angles of 86 to 131°; 1 more S at 3.67 Å]. Cu2 has 4 S (1 at 2.26, 2 at 2.31 and 1 at 3.08 Å) and 4 Cu (3 at 2.60 and 1 at 2.66 Å). Cu3 has 4 S (1 at 2.27, 1 at 2.29 and 2 at 2.38 Å) [CuS₄ tetrahedron, angles 104 to 114°]. Cu4 has 2 S at 2.19 Å (165° apart), 3 Cu (2 at 2.60 and 1 at 2.62 Å) and 1 As at 2.98 Å. As has 3 S (1 at 2.24, 1 at 2.28 and 1 at 2.32 Å), 2 Cu at 2.98 and 3.28 Å and 1 K at 3.41 Å. S1 has 4 Cu (3 at 2.26 to 2.31 and 1 at 3.06 Å), 1 As at 2.32 Å and 1 K at 3.10 Å. S2 has 1 As at 2.24 Å, 3 Cu (1 at 2.25, 1 at 2.38 and 1 at 3.08 Å) and 2 K at 3.10 and 3.28 Å. S3 has 2 Cu at 2.27 and 2.29 Å, 1 As at 2.28 Å and 3 K (1 at 3.29, 1 at 3.41 and 1 at 3.57 Å). S4 has 5 Cu at 2.19 to 2.38 Å and 1 K at 3.30 Å.", "DFT ends in this structure both from the starting structure and from a learned potential's guess.", "Formation energy: −0.465 eV per atom, from bcc K (space group Im-3m), fcc Cu (space group Fm-3m), grey As (space group R-3m) and orthorhombic S₈ (space group Fddd).", "Magnetism: no moments survive from a start with parallel spins.", "Band gap (r²SCAN+rVV10): 1.36 eV, indirect, from a point near k = (0.15, 0, −0.1) to the zone-boundary point k = (0, 0, 0.5). The least direct gap is 1.39 eV, at a point near k = (0.2, 0, −0.17). Here k is in the reciprocal axes of the conventional cell."]}, "run_times": {"this_calculation": ["r²SCAN+rVV10 single point, 3 runs (20 atoms): from 17 s to 25 s (both of those: 24 k-points, spin-polarised) on 16 vCPUs, summing to 61 s.", "r²SCAN+rVV10 relaxation, 2 runs (20 atoms): 13 s (18 k-points, 5 steps) and 23 s (24 k-points, 8 steps) on 16 vCPUs (AMD EPYC).", "r²SCAN+rVV10 single point with band energies, 3 runs (20 atoms, 24 k-points): from 12 s (bands at 11 k-points) to 31 s (bands at 76 k-points) on 16 vCPUs, summing to 58 s.", "Together these used 41 vCPU-minutes."]}}